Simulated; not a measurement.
{"formula": "Pt2Ge", "space_group": "P-62m", "property": "a structure, formation energy and energy above competing phases from up to four learned potentials", "method": {"name": "a look by learned potentials, starting from the crystal as relaxed in r²SCAN", "program": "UPET 0.3.1; MACE 0.3.16; ASE 3.30", "run_in": "the learned potential PET-MAD", "as_run": ["Learned potentials relaxed the crystal again, with its symmetry kept, so the structure and all values here come from their relaxations and not from DFT's. They give no moments and no gap. This is PET-MAD's structure."], "in_general": "Up to four learned potentials, and not DFT, relax the crystal, its elements and its likeliest competing phases: PET-MAD 1.6 and PET-OMATPES, which learned r²SCAN, and PET-OMat and MACE-MPA-0, which learned PBE. The first that suits it gives the values. None has dispersion or tells magnetic orders apart. For nine in ten dense, nonmagnetic crystals, volume was within 1% of r²SCAN's, and energy above competing phases within 25 meV per atom. ASE relaxes each structure, and our own scripts compare their energies. A gas is taken as a solid, with a fixed correction to r²SCAN's gas in the potentials that learned that functional."}, "notes": ["potential | learned from | space group | volume (Å³ per atom) | formation energy (eV per atom) | height above the lowest mixture (meV per atom) | height above the formula's lowest other listed structure (meV per atom)", "Fixed settings of the potentials' relaxations of a crystal and its competing phases, unless a run says otherwise: BFGS moves the atoms and the cell together, in steps of up to 0.15 Å, until the forces are under 0.003 eV/Å or ten energies in a row lie within 0.04 meV per atom. It stops after 300 steps, or fewer in a cell of over 20 atoms, and has then settled only if its energy moved by under 2 meV per atom in the last fifth of those steps."], "structure": {"cell": {"a": 6.724, "c": 3.558}, "sites": [["Pt", "3f", 0.3782, 0, 0], ["Pt", "3g", 0.7171, 0, 0.5], ["Ge", "1a", 0, 0, 0], ["Ge", "2d", "1/3", "2/3", 0.5]], "relaxed_in": "r²SCAN", "starting_structure": "a calculated one from the Materials Project"}, "values": {"volume_in_a_learned_potential_at_its_own_relaxed_structure_in_Å³_per_atom": 15.55, "formation_energy_in_a_learned_potential_at_its_own_relaxed_structures_in_eV_per_atom": -0.356, "energy_above_competing_phases_in_a_learned_potential_at_its_own_relaxed_structures_in_meV_per_atom": 89}, "notes_on_the_results": {"notes": ["Learned potentials relaxed the crystal again, with its symmetry kept, so the structure and all values here come from their relaxations and not from DFT's. They give no moments and no gap. This is PET-MAD's structure.", "Relaxed Pt₂Ge: space group P-62m, 9 atoms in the primitive cell, 15.55 Å³ per atom, 16.48 g/cm³", "{\"group\": \"P-62m\", \"cell\": {\"a\": 6.704, \"c\": 3.595}, \"sites\": [[\"Pt\", \"3f\", 0.3811, 0, 0], [\"Pt\", \"3g\", 0.7207, 0, 0.5], [\"Ge\", \"1a\", 0, 0, 0], [\"Ge\", \"2d\", \"1/3\", \"2/3\", 0.5]]}", "Neighbours: Pt1 has 5 Ge (1 at 2.56 and 4 at 2.76 Å) and 6 Pt (2 at 2.90 and 4 at 2.91 Å). Pt2 has 4 Ge (2 at 2.44 and 2 at 2.60 Å) and 6 Pt (2 at 2.90 and 4 at 2.91 Å). Ge1 has 9 Pt (3 at 2.56 and 6 at 2.60 Å) [tricapped trigonal prism]. Ge2 has 9 Pt (3 at 2.44 and 6 at 2.76 Å). The shortest Ge–Ge distance is 3.59 Å.", "PET-MAD | r²SCAN | P-62m | 15.55 | −0.356 | 43 | 89", "PET-OMATPES | r²SCAN | P-62m | 15.53 | −0.376 | 17 | 74", "PET-OMat | PBE | P-62m | 15.90 | −0.348 | 30 | 50", "MACE-MPA-0 | PBE | P-62m | 15.72 | −0.348 | 44 | 56", "Each potential's energies are on its own scale. It relaxed the elements too, and the listed phases that were likeliest to compete: 8 compounds of other formulas and one other structure of this formula. In PET-MAD the energy above these competing phases is 89 meV per atom, which is the height above the lowest other listed structure.", "In PET-MAD, the lowest mixture is 58% Pt₅Ge₂ (from OQMD, space group Cmcm, relaxed from C2/c) and 42% Pt₃Ge₂ (from the Materials Project, space group Pnma), by atoms. In PET-OMATPES, PET-OMat and MACE-MPA-0, it is 56% Pt₃Ge₂ (from the Materials Project, space group Pnma) and 44% Pt₃Ge (structure by analogy, space group C2/m), by atoms. In each potential, the formula's lowest other listed structure is Pt₂Ge (structure by analogy, space group I4/mmm).", "Relaxing the crystal took 10 steps in PET-MAD, 10 steps in PET-OMATPES (from PET-MAD's result), 13 steps in PET-OMat and 13 steps in MACE-MPA-0."]}, "run_times": {"this_calculation": ["The learned potentials MACE-MPA-0, PET-MAD, PET-OMat and PET-OMATPES, relaxation in each, 13 runs: from 15 s (9 atoms) to 37 s (14 atoms) on 4 vCPUs (AMD EPYC), summing to 6.3 min."]}}